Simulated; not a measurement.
{"formula": "SnCl2", "space_group": "Pnma", "property": "spin–orbit splittings at the band edges", "method": {"name": "r²SCAN with spin–orbit coupling", "program": "dft", "known_error": "In our tests on 11 semiconductors with no atom heavier than tellurium, r²SCAN's split-off energies were typically 5% under the measured ones (in Carrier and Wei, arXiv:cond-mat/0403409), while its gaps are usually too narrow, and its spin splittings have had only one test against measurement (Sakano et al., arXiv:1205.3005)."}, "notes": ["The bands, and so the gap, were made self-consistent with spin–orbit coupling, with no atom moved.", "The crystal has an inversion, which with time reversal keeps every level twofold, so no band's spins are split.", "Coordinates of k are in the reciprocal axes of the conventional cell.", "The remaining notes are on the crystal's structure and ground state.", "The gap of a halide in r²SCAN+rVV10 is typically 25 to 35% too narrow, by our tests."], "structure": {"cell": {"a": 7.827, "b": 4.316, "c": 9.304}, "sites": [["Sn", "4c", 0.2306, 0.25, 0.0708], ["Cl", "4c", 0.0226, 0.25, 0.8479], ["Cl", "4c", 0.1431, 0.25, 0.4222]], "relaxed_in": "r²SCAN+rVV10", "starting_structure": "a calculated one from the Materials Project"}, "values": {"r²SCAN_gap_without_the_coupling_eV": 3.41, "r²SCAN_gap_with_the_coupling_eV": 3.35, "valence_top_at": "near k = (0, 0.33, 0)", "conduction_bottom_at": "near k = (0.42, 0, 0.42)", "valence_spin_splitting_meV": 0, "valence_spin_splitting_coefficient_α_eV_Å": 0, "conduction_spin_splitting_meV": 0, "conduction_spin_splitting_coefficient_α_eV_Å": 0}, "measured": ["Measured: band gap 3.9 eV.", "Measured: band gap 3.9 eV (300 K, diffuse reflectance)."], "ground_state": {"method": "r²SCAN+rVV10", "program": "dft", "energy_above_hull_meV_per_atom": 0, "magnetic_order": "none"}, "notes_on_the_results": {"notes": ["Without the coupling, neither edge is a threefold level that lies clear of the other bands, so no split-off energy is given.", "The remaining notes are on the crystal's structure and ground state.", "The crystal's relaxation began in space group P2_1/c with 24 atoms in the primitive cell, and ended within 0.03 Å of the higher symmetry of space group Pnma."]}, "run_times": {"this_property": ["r²SCAN single point, 2 runs (12 atoms): 7 s (36 k-points) and 16 s (126 k-points) on 4 vCPUs (AMD EPYC).", "r²SCAN single point with band energies (12 atoms, 36 k-points, bands at 69 k-points): 8 s on 16 vCPUs (AMD EPYC).", "r²SCAN single point with band energies, 4 runs (12 atoms, 36 k-points): from 8 s (bands at 14 k-points) to 14 s (bands at 32 k-points) on 4 vCPUs (AMD EPYC), summing to 42 s.", "r²SCAN+SOC single point with band energies (12 atoms, 36 k-points, with a search for the band edges over many further k-points): 12 s on 16 vCPUs (AMD EPYC).", "Together these used 9.7 vCPU-minutes."]}}